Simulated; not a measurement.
{"formula": "V2O(PO4)", "space_group": "I4_1/amd", "property": "surface energy and work function", "of": {"face": "(1 0 1)", "terminations": ["O, with O at 0.39 Å and 3 V at 1.01 Å beneath it as cut", "3 O, with P at 0.32 Å beneath it as cut"]}, "method": {"name": "r²SCAN on a slab", "program": "dft", "known_error": "In our r²SCAN tests on four faces of Fe and Ni, work functions were 0.25 to 1.0 eV too low, and Fe's mean surface energy matched measurement; other magnets' are untested."}, "notes": ["The slab was started in the crystal's magnetic order, and no other was tried at the face.", "The surface stress is rough: in our test on one face of a metal, it went from 0.8 to 1.9 N/m with the mesh and the thickness.", "The moments are sizes, for each element's outermost atoms, however deep those lie. Each is within a sphere whose radius is about 0.4 of its atom's shortest bond, so a change in that bond at the face changes the value by that alone.", "The cut breaks 13.8 V–O (2.05 to 2.07 Å) and 2.8 P–O (1.53 Å) bonds per nm², for the two new faces together.", "The slab's two sides differ, so its energy and stress are their means, and any pair of numbers is in the order of the terminations.", "The slab's atoms weren't shaken in DFT, so any distortion that orders the orbitals at the face may have been missed. In our tests with a U on six faces whose ions have a choice of orbitals, shaking lowered two surface energies, by 12 and 23%.", "The slab is bare and stoichiometric. A learned potential (PET-OMat) chose its cut and starting positions, from which r²SCAN relaxed it, with its middle held. A reconstruction may have been missed, and no other thickness was tried.", "The remaining notes are on the crystal's structure and ground state.", "Without a U, r²SCAN can turn an insulating oxide or halide with moments into a metal.", "r²SCAN can give a metal moments that are too large, or that the real one lacks, and can choose the wrong order."], "caution": "Some of these results are doubtful; see the notes after them.", "values": {"mean_surface_energy_J_per_m2": 1.75, "work_function_eV": [3.66, 6.43], "mean_tensile_surface_stress_averaged_over_directions_N_per_m": 1.5, "outer_atoms_move_out_from_slab_middle_A": [{"O": -0.29}, {"O": -0.13}], "moment_within_spheres_of_topmost_atoms_μB": [{"V": {"least": 1.5, "greatest": 1.87}}, {"V": 1.31}], "their_moment_within_spheres_in_the_crystal_μB": [{"V": 1.91}, {"V": 1.91}]}, "structure": {"origin_choice": 2, "cell": {"a": 5.391, "c": 12.352}, "sites": [["V", "8c", 0, 0, 0], ["P", "4b", 0, 0.25, 0.375], ["O", "4a", 0, 0.75, 0.125], ["O", "16h", 0, 0.0114, 0.3074]], "relaxed_in": "r²SCAN", "starting_structure": "a calculated one from the Materials Project", "slab": {"atoms": 48, "thickness_A": 14.8, "surface_cell": {"a": 5.39, "b": 7.26, "gamma": 111.8}}}, "ground_state": {"method": "r²SCAN", "program": "dft", "energy_above_hull_meV_per_atom": 0, "magnetic_order": "ferromagnetic"}, "notes_on_the_results": {"notes": ["In r²SCAN+U (U = 1 eV on V) the crystal is a metal. Here it's relaxed and cut without the U, which our slabs keep only for closed shells, or for magnets with a clear gap. The slab's d or f electrons may still have settled in other orbitals than the crystal's, which isn't checked directly.", "Another cut of this face gives 1.77 J/m², as the mean of its two sides.", "Another cut of this face gives 1.81 J/m²."]}, "run_times": {"this_property": ["The learned potential PET-OMat, first guess at the structure, which DFT may not use (16 atoms): 13 s on 4 vCPUs (AMD EPYC).", "The learned potential PET-OMat, screening and relaxations of candidate slabs, 3 runs (at most 96 atoms): from 3.3 min (1 face) to 11 min (12 faces) on 16 vCPUs (AMD EPYC), summing to 20 min.", "r²SCAN relaxation in a fixed cell, 7 runs (spin-polarised, cell with vacuum): from 2.6 min (48 atoms, 25 k-points, 10 steps) to 19 min (96 atoms, 20 k-points, 12 steps) on 16 vCPUs (AMD EPYC), summing to 48 min.", "r²SCAN single point, 12 runs (spin-polarised): from 46 s (16 atoms, 1,088 k-points) to 9.2 min (96 atoms, 55 k-points, cell with vacuum) on 16 vCPUs (AMD EPYC), summing to 40 min.", "r²SCAN single point (96 atoms, 48 k-points, spin-polarised, cell with vacuum): 7.4 min on 32 vCPUs (AMD EPYC).", "Together these used 33 vCPU-hours.", "These runs were for 7 cuts of its faces together."]}}